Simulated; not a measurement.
{"material": "amorphous La₅₁Zr₄₂Ge₇ oxide", "nominal_atomic_percent": {"Ge": 2.55, "La": 18.58, "O": 63.57, "Zr": 15.3}, "how_its_cells_were_made": "The learned potential PET-MAD-S 1.6 cooled 6 melts of about 99 atoms (starting temperature 3900 to 4300 K) at 87 to 280 K/ps, with its pressure corrected to DFT's, to 45% of their starting temperature, and then to 300 K in a few ps. VASP, in r²SCAN+rVV10 without spin, then relaxed each glass's atoms and volume at 0 K. Springs kept the hot anions from pairing. So fast a quench leaves more disorder than a real glass has, and the composition may really crystallise or unmix.", "cell": "Number 4 of 6. One cell's values scatter about the glass's.", "atoms_in_the_cell": {"Ge": 2, "La": 20, "O": 66, "Zr": 16}, "structure": {"method": "A learned potential's quench, last relaxed in r²SCAN+rVV10 by our DFT code.", "cubic_cell_side_angstrom": 11.59, "positions_angstrom": {"Ge": [[6.23, 8.27, 11.43], [6.51, 0.49, 1.84]], "La": [[9.69, 6.08, 6.34], [4.4, 3.07, 8.19], [9.32, 7.85, 10.02], [1.33, 6.8, 4.1], [9.66, 2.11, 0.26], [6.75, 11.3, 10.16], [9.51, 5.45, 2.66], [1.09, 11.2, 2.54], [6.99, 3.68, 5.26], [9.58, 11.49, 7.96], [8.48, 0.17, 4.15], [3.46, 2.72, 4.12], [7.0, 4.82, 0.12], [3.8, 9.34, 8.68], [4.59, 10.5, 4.0], [0.65, 7.45, 0.54], [4.63, 6.16, 2.97], [2.11, 0.26, 6.49], [6.89, 8.8, 6.37], [3.6, 1.36, 0.37]], "O": [[11.06, 4.23, 5.53], [9.18, 9.76, 2.88], [7.16, 10.63, 7.98], [8.27, 0.49, 1.5], [2.15, 2.11, 7.9], [1.37, 5.27, 11.34], [10.27, 8.53, 0.78], [1.23, 6.02, 6.62], [11.02, 11.48, 0.64], [5.26, 7.54, 7.6], [9.78, 10.26, 10.19], [8.05, 4.68, 7.4], [8.34, 5.27, 4.61], [0.11, 8.45, 9.91], [10.95, 0.55, 3.89], [8.34, 1.31, 9.83], [5.41, 8.05, 1.36], [2.5, 4.73, 3.01], [1.99, 0.45, 10.64], [5.07, 9.44, 10.76], [5.62, 1.25, 3.13], [6.73, 6.94, 10.4], [6.6, 2.13, 7.4], [3.08, 4.18, 6.37], [10.85, 6.34, 8.7], [4.09, 5.38, 8.92], [8.9, 2.38, 4.39], [5.77, 8.33, 4.09], [2.19, 2.21, 1.98], [4.19, 10.39, 6.61], [9.45, 10.48, 5.81], [5.24, 4.17, 3.83], [11.1, 3.25, 2.5], [11.45, 0.68, 9.22], [6.51, 10.4, 2.42], [1.18, 2.3, 5.36], [0.52, 9.23, 3.73], [0.26, 5.79, 2.18], [2.6, 0.07, 4.28], [10.09, 6.11, 11.39], [2.74, 7.81, 2.21], [9.32, 3.82, 10.08], [8.34, 8.16, 4.69], [3.04, 3.14, 10.41], [0.41, 3.82, 8.64], [4.67, 5.08, 0.6], [8.03, 7.31, 7.89], [5.5, 5.05, 6.76], [4.86, 0.38, 8.94], [0.16, 3.08, 11.3], [6.52, 11.08, 5.34], [7.66, 9.28, 11.58], [1.59, 9.67, 0.27], [2.63, 7.58, 8.0], [6.52, 4.15, 9.49], [3.62, 10.8, 1.7], [10.61, 7.0, 4.3], [4.25, 1.53, 6.14], [8.43, 3.71, 1.34], [9.46, 2.01, 7.31], [7.57, 6.7, 1.95], [11.04, 8.41, 6.58], [5.91, 1.07, 0.32], [3.53, 6.86, 5.0], [1.45, 10.03, 8.41], [3.12, 7.44, 10.97]], "Zr": [[6.51, 5.9, 8.27], [3.36, 5.42, 10.76], [8.21, 2.95, 8.53], [1.23, 2.13, 9.69], [5.66, 0.31, 7.0], [1.11, 3.9, 6.73], [9.46, 10.25, 0.83], [10.89, 2.51, 4.36], [0.46, 10.54, 10.28], [0.65, 7.8, 8.01], [1.17, 4.03, 1.62], [11.03, 4.84, 10.16], [7.35, 8.45, 2.91], [3.47, 8.98, 0.81], [10.33, 9.0, 4.63], [3.62, 6.18, 6.82]]}}, "density": {"method": "The volume that VASP's r²SCAN+rVV10 gave after the learned potential's quench.", "known_error": "It was 4% from the measured density (root mean square) in 45 oxide glasses and dense films.", "g_per_cm3": 5.8}, "thermal_conductivity": {"method": "Calculated by the harmonic theory of Allen and Feldman, in r²SCAN+rVV10 without spin, by our plane-wave PAW DFT code. That relaxed the cell's atoms again at its volume, to 0.003 eV/Å, and found its force constants by perturbation theory, at 500 eV and Γ. They were interpolated to 4×4×4 wavevectors, with the long-ranged forces of the Born charges. A mode's diffusivity sums its couplings to the others by the heat flux, and we gave that sum's delta function a Gaussian's standard deviation of 0.9 meV, which is four spacings of the lower half of the modes. The modes have Bose–Einstein statistics, and the structure is frozen at every temperature. Anharmonicity, the long free paths of sound waves, any electrons' heat and a film's interfaces are left out.", "known_error": "It usually reads low, and it failed its check on films. For about 55 bulk oxide glasses at room temperature, it gave a median 0.8 of the measured value, and 0.65 to 1.1 for eight in ten. About a quarter of those were measured as diffusivities, which we multiplied by our own heat capacities. For 19 oxide and nitride films the median was 0.8 too, but that range was 0.5 to 1.6, and it predicted the changes between one laboratory's films no better than assuming none. In–Zn and In–Ga–Zn oxides read 0.45 to 0.75, and no oxide of Hf or Zr could be checked. Other temperatures are nearly unchecked, and the cold values can be much lower still, as Si₃N₄'s was at 100 K.", "at_300_k_w_per_m_k": 0.77, "along_x_y_and_z_at_300_k_w_per_m_k": [0.798, 0.784, 0.729], "by_temperature_w_per_m_k": {"100 K": 0.42, "150 K": 0.563, "200 K": 0.66, "250 K": 0.726, "300 K": 0.77, "400 K": 0.823, "500 K": 0.851, "600 K": 0.868}}, "dielectric_response": {"method": "Perturbation theory in r²SCAN+rVV10 by our DFT code, on a shifted 2×2×2 mesh, with the ions' part from the harmonic modes at Γ. One soft mode can dominate that part in a cell.", "known_error": "These weren't themselves checked against measurements. In 356 oxide cells both constants were a median 2% above those of a method in VASP, whose static constant erred by about 25% against measured oxides. That one was 1.6 to 1.8 times too high for five of nine films with much La or Zr, and only 0.4 to 0.6 of the four highest measured constants, those of Nb₂O₅, SrTa₂O₆, LaLuO₃ and a bismuth borate.", "electronic_dielectric_constant": 4.26, "static_dielectric_constant": 21.9, "mean_born_charges_e": {"Ge": 3.41, "La": 4.16, "O": -2.54, "Zr": 4.86}}, "notes_on_the_results": {"remarks": ["1 of the 6 melts showed Bragg peaks at first, and ended amorphous only when cooled again, faster."]}, "run_times": ["r²SCAN+rVV10 relaxation, perturbation theory with a field and Allen–Feldman sums in our DFT code (104 atoms): 732 s on 16 vCPUs (AMD EPYC)."]}